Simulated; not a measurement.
{"formula": "Li2Sc2ZrSe6", "space_group": "C2/m", "property": "spin–orbit splittings at the band edges", "method": {"name": "r²SCAN with spin–orbit coupling", "program": "dft", "known_error": "In our tests on 11 semiconductors with no atom heavier than tellurium, r²SCAN's split-off energies were typically 5% under the measured ones (in Carrier and Wei, arXiv:cond-mat/0403409), while its gaps are usually too narrow, and its spin splittings have had only one test against measurement (Sakano et al., arXiv:1205.3005)."}, "notes": ["The bands, and so the gap, were made self-consistent with spin–orbit coupling, with no atom moved.", "The crystal has an inversion, which with time reversal keeps every level twofold, so no band's spins are split.", "Coordinates of k are in the reciprocal axes of the conventional cell.", "The remaining notes are on the crystal's structure and ground state.", "The gap in r²SCAN is typically 20 to 30% too narrow, by our tests."], "structure": {"cell": {"a": 6.675, "b": 11.521, "c": 6.819, "beta": 108.9}, "sites": [["Li", "4g", 0, 0.1657, 0], ["Sc", "4h", 0, 0.3334, 0.5], ["Zr", "2c", 0, 0, 0.5], ["Se", "4i", 0.2513, 0, 0.2605], ["Se", "8j", 0.2443, 0.1664, 0.7395]], "relaxed_in": "r²SCAN", "starting_structure": "a calculated one from the Alexandria database"}, "values": {"r²SCAN_gap_without_the_coupling_eV": 1.17, "r²SCAN_gap_with_the_coupling_eV": 1.03, "valence_top_at": "Γ", "conduction_bottom_at": "zone-boundary point k = (0.5, 0.5, −0.5)", "valence_split_off_energy_eV": 0.44, "valence_spin_splitting_meV": 0, "valence_spin_splitting_coefficient_α_eV_Å": 0, "conduction_spin_splitting_meV": 0, "conduction_spin_splitting_coefficient_α_eV_Å": 0}, "ground_state": {"method": "r²SCAN", "program": "dft", "energy_above_hull_meV_per_atom": 8, "magnetic_order": "none"}, "notes_on_the_results": {"notes": ["Without the coupling, the valence edge at Γ has three levels within 197 meV. With it, the second pair of levels there lies 115 meV lower than the first, and the third 524 meV lower. That fits one threefold level which the crystal field has split, with a split-off energy of 436 meV, though the levels' orbitals weren't examined.", "Without the coupling, the conduction edge isn't a threefold level that lies clear of the other bands, so it gets no split-off energy."]}, "run_times": {"this_property": ["r²SCAN+SOC single point with band energies (11 atoms, 36 k-points, with a search for the band edges over many further k-points): 15 s on 16 vCPUs (Intel Xeon)."]}}